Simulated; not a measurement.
{"formula": "MnCl2", "space_group": "R-3m", "property": "relaxed structure and ground state", "method": {"name": "AM05", "program": "VASP 6.6.1", "in_general": "The crystal is relaxed with density functional theory in VASP, a plane-wave PAW code, using AM05, a GGA functional, with spin. DFT starts from a learned potential's guess (PET-MAD or PET-OMat) where that lies near the starting structure, and from the starting structure too where the guess goes far. A few collinear magnetic orders are tried wherever a moment survives, and the relaxation keeps the starting symmetry unless such an order lowers it. All this is at 0 K, for perfectly ordered crystals, without zero-point energy, spin–orbit coupling, a Hubbard U or long-range dispersion forces. VASP gives the energies, forces and stresses, and our own optimiser moves the atoms and the cell, with the stress corrected for the finite cutoff."}, "caution": "Some of these results are doubtful; see the notes after them.", "structure": {"cell": {"a": 3.664, "c": 27.375}, "sites": [["Mn", "3a", 0, 0, 0], ["Cl", "6c", 0, 0, 0.2832]], "relaxed_in": "AM05", "starting_structure": "a calculated one from the Alexandria database", "before_relaxation": {"space_group": "R-3m", "cell": {"a": 3.71, "c": 19.604}, "sites": [["Mn", "3a", 0, 0, 0], ["Cl", "6c", 0, 0, 0.263]]}}, "values": {"volume_Å3_per_atom": 35.36, "density_g_per_cm3": 1.97, "band_gap_eV": 2.04, "least_direct_gap_eV": 2.05, "magnetic_order": "antiferromagnetic", "net_spin_moment_μB_per_formula_unit": 0.0, "largest_atomic_spin_moment_μB": 4.32}, "notes_on_the_results": {"notes": ["Relaxed MnCl₂: space group R-3m, 3 atoms in the primitive cell, 35.36 Å³ per atom, 1.97 g/cm³", "Neighbours: Mn has 6 Cl at 2.52 Å [MnCl₆ octahedron, angles 87 to 93°]. Cl has 3 Mn at 2.52 Å. The shortest Mn–Mn distance is 3.66 Å.", "The strongest bonds, judged by their lengths, form layers, and the shortest contact between those is Cl–Cl at 6.72 Å.", "DFT ends in this structure from a learned potential's guess, which lay near the starting structure.", "Elemental Cl couldn't be calculated in AM05, so there is no formation energy.", "Magnetism: antiferromagnetic, with no net moment. Spins are opposed in 2/3 of the Mn–Mn pairs at 3.66 Å. The spins form (110) layers 1.8 Å apart, two up and two down. The moments within atomic spheres, whose radii are about 0.4 of each atom's shortest bond and so grow with it, are Mn ±4.32, Cl ±0.04 μB.", "This is the lowest state found from eight collinear starts (two more did not converge). On the structure to which parallel spins first relaxed, rougher runs with fewer k-points give the states these energies in meV per Mn, by the share of Mn–Mn pairs that are opposed: this order (2/3 at 3.66 Å and 1/3 at 6.35 Å), −16.6; 2/3 at 3.66 Å and 2/3 at 6.35 Å, −15.4; 1/3 at 3.66 Å and 2/3 at 6.35 Å, −10.4; parallel, 0. With the full k-points, this state lies 16.8 meV per Mn below parallel spins. Relaxing this state failed or led to another, so its structure is not its own minimum.", "By our own fit to the orders' energies, the Mn–Mn pairs at 3.66 Å favour opposed spins, yet this order has 1/3 of them parallel. So a non-collinear order, which this search leaves out, is likely to be lower.", "Band gap (AM05): 2.04 eV, indirect. The least direct gap is 2.05 eV. That is in the zone of the magnetic cell, which is 4 times as large as the crystal's primitive cell and folds its bands."], "on_the_method": {"caveats": ["Its layers, chains or molecules are all but unbound in this functional, so its volume probably depends on where the relaxation stopped."]}}, "run_times": {"this_calculation": ["The learned potential PET-OMat, first guess at the structure, which DFT may not use (3 atoms): 12 s on 4 vCPUs (AMD EPYC).", "VASP, AM05 single point, 15 runs (spin-polarised): from 11 s (3 atoms, 64 k-points, light settings) to 55 min (12 atoms, 64 k-points) on 16 vCPUs, summing to 2.6 h.", "The learned potential PET-OMat, finite-difference Hessian to precondition DFT's relaxation, 11 runs: from 11 s (3 atoms) to 21 s (6 atoms) on 4 vCPUs (AMD EPYC), summing to 2.4 min.", "VASP, AM05 relaxation, 8 runs (spin-polarised): from 91 s (3 atoms, 64 k-points, 10 steps) to 40 min (6 atoms, 25 k-points, 4 steps) on 16 vCPUs, summing to 2.7 h.", "VASP, AM05 single point, with its SCF unconverged, 4 runs (6 atoms, spin-polarised, light settings): from 3.8 min (25 k-points) to 17 min (32 k-points) on 16 vCPUs, summing to 38 min.", "VASP, check of an input that wasn't run, unfinished, 6 runs: 1 to 2 s each on 16 vCPUs, summing to 7 s.", "VASP, AM05 relaxation, with its SCF unconverged, 7 runs (spin-polarised): from 24 min (3 atoms, 242 k-points) to 2.4 h (6 atoms, 128 k-points) on 16 vCPUs, summing to 7.8 h.", "VASP, AM05 single point with band energies (12 atoms, 64 k-points, bands at 113 k-points, spin-polarised): 82 min on 16 vCPUs (Intel Xeon).", "Together these used 241 vCPU-hours."]}}